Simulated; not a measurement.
{"formula": "Am2PN4", "space_group": "Pnma", "property": "relaxed structure and formation energy", "method": {"name": "r²SCAN", "program": "dft", "known_error": "On compounds of Pa to Cm in our tests, with or without rVV10, it missed over 50 measured formation enthalpies by 0.07 to 0.08 eV per atom and 147 volumes by 2.2% on average."}, "notes": ["DFT took every step of the relaxation. No distortion of lower symmetry was looked for, except any that an order of spins or orbitals brings, so the crystal may be unstable against one.", "The values with spin–orbit coupling rest on a further run, with no atom moved and the spins started along c. All the others leave it out. With Pa to Cm we haven't tested the coupling's effect on the formation energy against measurement, and it can differ much between functionals and between programs.", "The hull is built from a list of measured and predicted phases of these elements, in the same method. Most of those were relaxed by a learned potential and then loosely by DFT, which in a few left the potential's cell as it was.", "In our tests the cohesive energies of Th to Cm missed by up to 1 eV per atom.", "The density takes Am's mass number as 243.", "The states at the Fermi level are averaged over about 0.1 eV.", "A label such as Am1 counts that element's sites, in the structure's order.", "Our list of phases has no other structure of this formula, so none was compared.", "Nearly all the compounds of Am from which the hull is built are copies of like elements' compounds, so a missing competing phase is likelier than usual.", "A partly filled 5f shell has several states in r²SCAN, and a calculation can end in one that is up to 0.1 eV per atom above the lowest, with another gap and another ranking of the magnetic orders. In our tests, r²SCAN's volumes for metals with moments on americium ran from 4 to 15% too large. In our tests against measurement, r²SCAN bound trivalent americium too weakly, by about 0.8 eV for each Am atom, and tetravalent by 0.4. So it can make americium divalent where it really isn't.", "The moments on americium are the spins alone, without the orbital moment. In trivalent americium, the usual kind, the orbital moment cancels the spin, so americium may really have no moment.", "Americium has no stable isotope, so this crystal is radioactive.", "DFT can miss strong correlation in the 5f bands of americium, so the real states at the Fermi level may be quite different.", "r²SCAN can give a metal moments that are too large, or that the real one lacks, and can choose the wrong order."], "values": {"formation_energy_eV_per_atom": -1.09, "energy_above_hull_meV_per_atom": 0, "cohesive_energy_eV_per_atom": 4.96, "band_gap_eV": 0.0, "states_at_fermi_level_per_eV_per_atom": 0.55, "unenhanced_sommerfeld_coefficient_mJ_per_K2_per_mol_of_atoms": 1.3, "density_g_per_cm3": 10.78, "volume_Å3_per_atom": 12.61, "magnetic_order": "ferromagnetic", "kind_of_order_is_decided_in_this_method": true, "net_moment_μB_per_formula_unit": 11.0, "formation_energy_with_spin_orbit_eV_per_atom": -1.156, "band_gap_with_spin_orbit_eV": 0.0, "states_at_fermi_level_with_spin_orbit_per_eV_per_atom": 0.64, "dimensions_of_bonding": 3, "is_polar": false, "nearest_neighbours_Å": {"P–N": 1.62, "Am–N": 2.22}, "neighbours": {"Am1": "9 N (7 at 2.37 to 2.59 and 2 at 2.98 Å)", "Am2": "10 N (1 at 2.22 and 9 at 2.61 to 3.04 Å) [1 more N at 3.61 Å]", "P": "4 N (3 at 1.62 and 1 at 1.65 Å)", "N1": "1 P at 1.65 Å and 5 Am at 2.48 to 2.72 Å", "N2": "1 P at 1.62 Å and 4 Am (1 at 2.22, 1 at 2.59 and 2 at 2.98 Å)", "N3": "1 P at 1.62 Å and 5 Am (3 at 2.37 to 2.61 and 2 at 2.95 to 3.04 Å)"}, "shortest_distances_of_other_pairs_Å": {"Am–P": 3.02, "Am–Am": 3.48}, "lowest_mixture_of_other_formulas": [{"formula": "Am3PN5", "space_group": "I4/mcm", "share_of_atoms": 0.857, "formation_energy_eV_per_atom": -1.18, "structure_is_by_analogy": true}, {"formula": "P3N5", "space_group": "C2/c", "share_of_atoms": 0.127, "formation_energy_eV_per_atom": -0.421, "structure_is_from": "the Materials Project"}, {"formula": "N2", "share_of_atoms": 0.016}], "energy_above_that_mixture_meV_per_atom": -25}, "structure": {"cell": {"a": 6.85, "b": 5.422, "c": 9.503}, "sites": [["Am", "4c", -0.0002, 0.25, 0.2004], ["Am", "4c", 0.1557, 0.25, 0.5695], ["P", "4c", 0.2155, 0.25, 0.9165], ["N", "4c", 0.3215, 0.25, 0.0723], ["N", "4c", 0.4801, 0.25, 0.5722], ["N", "8d", 0.2067, 0.5027, 0.3385]], "relaxed_in": "r²SCAN", "before_relaxation": {"source": "a guess, made by putting other elements into another crystal's structure, with its cell estimated from like compounds, by learned potentials and a fit to DFT's volumes", "space_group": "Pnma", "cell": {"a": 6.858, "b": 5.466, "c": 9.54}, "sites": [["Am", "4c", 0.0007, 0.25, 0.1933], ["Am", "4c", 0.1522, 0.25, 0.5779], ["P", "4c", 0.2228, 0.25, 0.9197], ["N", "4c", 0.3243, 0.25, 0.0739], ["N", "4c", 0.49, 0.25, 0.5737], ["N", "8d", 0.1975, 0.511, 0.3418]]}}, "notes_on_the_results": {"notes": ["Through its 9 N, Am1 shares faces with 8 Am, edges with 2 Am and 3 P, and corners with 5 Am and 3 P. Through its 10 N, Am2 shares faces with 8 Am and 1 P, edges with 2 Am and 3 P, and corners with 9 Am and 1 P. Through its 4 N, P shares a face with 1 Am, edges with 6 Am, and corners with 4 Am.", "The formation energy is relative to distorted double hcp Am (antiferromagnetic in r²SCAN, unlike the real metal), black P (measured enthalpies usually start from red P or else from white P, which lies higher) and N₂ molecules.", "The relaxed crystal is itself among the listed phases, one built by analogy with a form of Nd₂PN₄."]}, "run_times": {"relaxation_and_ground_state": ["r²SCAN single point (28 atoms, 36 k-points, spin-polarised): 2.4 min on 4 vCPUs (Intel Xeon).", "r²SCAN single point, 21 runs (spin-polarised): from 21 s (28 atoms, 96 k-points, light settings) to 7.2 min (56 atoms, 48 k-points, light settings) on 16 vCPUs, summing to 57 min.", "r²SCAN relaxation, 3 runs (spin-polarised): from 9.4 min (28 atoms, 120 k-points, 8 steps) to 47 min (56 atoms, 60 k-points, 13 steps) on 16 vCPUs, summing to 68 min.", "r²SCAN single point with band energies, 2 runs (28 atoms, 280 k-points, spin-polarised): 2.1 min (bands at 30 k-points) and 3.5 min (bands at 138 k-points) on 16 vCPUs (Intel Xeon).", "r²SCAN single point with density of states (28 atoms, 64 k-points, 512-point k-mesh for the density of states, spin-polarised): 45 s on 16 vCPUs (AMD EPYC).", "r²SCAN+SOC single point with density of states (28 atoms, 64 k-points, 512-point k-mesh for the density of states): 9.3 min on 16 vCPUs (AMD EPYC).", "Together these used 37 vCPU-hours."]}}